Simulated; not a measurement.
{"formula": "Mg3PdZn2", "space_group": "P4/mmm", "property": "relaxed structure and formation energy", "method": {"name": "r²SCAN", "program": "dft", "known_error": "On alloys and other crystals with few anions or none in our tests, it missed measured formation enthalpies by 0.05 eV per atom and volumes by 1.5% on average. Its competing phases and elements may have used any of our builds. Put on one zero, their energies agreed within 0.13 meV per atom in nine of ten, but about one magnetic run in fifty ended in another state."}, "notes": ["A learned potential took the relaxation's first steps, and DFT finished it. No distortion of lower symmetry was looked for, except any that an order of spins or orbitals brings, so the crystal may be unstable against one.", "The hull is built from a list of measured and predicted phases of these elements, in the same method. Most of those were relaxed by a learned potential and then loosely by DFT, which in a few left the potential's cell as it was.", "In our tests the cohesive energies of 22 transition metals missed by 0.4 eV per atom on average, and a compound carries its elements' errors in proportion.", "The states at the Fermi level are averaged over about 0.1 eV.", "A label such as Mg1 counts that element's sites, in the structure's order.", "The formation energy is relative to hcp Mg, fcc Pd (ferromagnetic in r²SCAN, unlike the real metal; the moments lower that metal by about 10 meV per Pd atom) and hcp Zn.", "Our list of phases has no other structure of this formula, so none was compared."], "structure": {"cell": {"a": 3.238, "c": 9.571}, "sites": [["Mg", "1a", 0, 0, 0], ["Mg", "2g", 0, 0, 0.3442], ["Pd", "1d", 0.5, 0.5, 0.5], ["Zn", "2h", 0.5, 0.5, 0.1757]], "relaxed_in": "r²SCAN", "before_relaxation": {"source": "a calculated one from the Alexandria database", "space_group": "P4/mmm", "cell": {"a": 3.207, "c": 10.122}, "sites": [["Mg", "1a", 0, 0, 0], ["Mg", "2g", 0, 0, 0.3476], ["Pd", "1d", 0.5, 0.5, 0.5], ["Zn", "2h", 0.5, 0.5, 0.1774]]}}, "values": {"formation_energy_eV_per_atom": -0.316, "energy_above_hull_meV_per_atom": 54, "cohesive_energy_eV_per_atom": 2.34, "band_gap_eV": 0.0, "states_at_fermi_level_per_eV_per_atom": 0.26, "unenhanced_sommerfeld_coefficient_mJ_per_K2_per_mol_of_atoms": 0.61, "density_g_per_cm3": 5.13, "volume_Å3_per_atom": 16.73, "magnetic_order": "none", "dimensions_of_bonding": 3, "is_polar": false, "nearest_neighbours_Å": {"Mg–Pd": 2.73, "Mg–Zn": 2.8}, "neighbours": {"Mg1": "8 Zn at 2.84 Å and 6 Mg (4 at 3.24 and 2 at 3.29 Å)", "Mg2": "4 Pd at 2.73 Å, 4 Zn at 2.80 Å and 6 Mg (1 at 2.98, 4 at 3.24 and 1 at 3.29 Å)", "Pd": "8 Mg at 2.73 Å and 2 Zn at 3.10 Å", "Zn": "8 Mg (4 at 2.80 and 4 at 2.84 Å), 1 Pd at 3.10 Å and 4 Zn at 3.24 Å"}, "shortest_distances_of_other_pairs_Å": {"Pd–Pd": 3.24}, "lowest_mixture_of_other_formulas": [{"formula": "Mg2PdZn3", "space_group": "R-3m", "share_of_atoms": 0.5, "formation_energy_eV_per_atom": -0.409, "structure_is_from": "Alexandria"}, {"formula": "Mg4PdZn", "space_group": "I422", "share_of_atoms": 0.5, "formation_energy_eV_per_atom": -0.331, "structure_is_from": "Alexandria"}], "energy_above_that_mixture_meV_per_atom": 54}, "notes_on_the_results": {"notes": ["No lower state came from starting with parallel spins."]}, "run_times": {"relaxation_and_ground_state": ["The learned potential PET-MAD, first guess at the structure, which DFT may not use (6 atoms): 14 s on 4 vCPUs (AMD EPYC).", "r²SCAN single point, 5 runs (6 atoms): from 6 s (324 k-points, light settings) to 13 s (864 k-points) on 4 vCPUs (AMD EPYC), summing to 44 s.", "r²SCAN relaxation (6 atoms, 384 k-points, 7 steps): 16 s on 4 vCPUs (AMD EPYC).", "r²SCAN relaxation (6 atoms, 864 k-points, 5 steps): 8 s on 16 vCPUs (AMD EPYC).", "r²SCAN single point with band energies (6 atoms, 432 k-points, bands at 205 k-points): 14 s on 4 vCPUs (AMD EPYC).", "Together these used 8.0 vCPU-minutes."]}}